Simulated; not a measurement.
{"property": "adsorption energy", "adsorbate": "MeNH2", "adsorbate_name": "methylamine", "adsorbate_formula": "CH5N", "surface": "bare TiN(100)", "series": ["Adsorption of ammonia and the methylamines on bare TiN(100), changing the number of methyl groups", "Adsorption of ammonia and the primary amines, RNH2, on bare TiN(100), changing the group R", "Adsorption of MeNH2 on the metals, nitrides and oxides that meet in selective deposition, changing the surface"], "definition": "The energy of the slab with one adsorbate, less those of the relaxed clean slab and the free adsorbate, so that a negative one means binding. It has no zero-point, thermal or spin–orbit term.", "method": "Plane-wave PAW DFT, with a dipole correction and Gaussian smearing of 0.2 eV, extrapolated to none. r²SCAN+rVV10 relaxed the slabs at a cutoff of 570 eV with a shifted 2×2 mesh, and their energies are single points with a Γ-centred 3×3 mesh. rev-vdW-DF2, vdW-DF2 and RPBE each relaxed the lowest structure and its references again, with no search of its own (so a looser form may be lower in it) and with the slab scaled to its own lattice, at 510 eV (570 for vdW-DF2). The free adsorbate is in a box, at Γ with 0.01 eV of smearing. The DFT code's cutoffs are the middle of a smooth edge, and its single points have its search for lower electronic states. The slab's runs have no spin.", "slab": "The slab was cut from the bulk crystal, with 4 atomic layers. The lowest 2 are held at the bulk's places. Its cell has 52 Ti and 52 N, and one adsorbate on one side, which is 0.86 per nm².", "search": "The learned potential PET-MAD with D3 and another learned potential proposed poses from 240 starts and 48 further moves. DFT took a few steps in 10 trials, and went on to relax 3. The search was for the whole molecule, and didn't look for its reactions, whose products may lie much lower. Starts were put in contact, so a barrier may lie between the gas and a structure here.", "known_errors": "Against 5 measured energies of small molecules on RuO₂, IrO₂ and TiN, r²SCAN+rVV10 failed our check. It missed them by 0.47 eV on average (41% of their mean), mostly binding too strongly. The other methods' errors in the energies were 31% in rev-vdW-DF2, 17% in vdW-DF2 and 36% in RPBE. Against the RPA on its own structures, on Cu, Ru, Mo and TiN, r²SCAN+rVV10 bound molecules more strongly by 0.42 eV on average (44%, in 38 cases), and atoms and radicals by 0.45 eV (12%, in 17). rev-vdW-DF2 did so by 21% and 13%. In 70 random cases, two searches that were at least as thorough as this one differed by over 0.05 eV in five (by up to 1.2 eV, or about 50%), and in a sixth only one of them found a minimum with the molecule whole. So a lower structure is missed in a few per cent or more. In 25 cases, 1.3 to 2 times the area moved the energy by 0.02 eV on average (1%), and 0.19 at most. On ten metallic faces two more held layers moved CO's and O's energies by 0.06 eV on average (2%), and by 0.13 at most. ", "doubts": ["Some of these results are doubtful; see the notes after them."], "adsorption_energy_eV": {"r²SCAN+rVV10": -1.12, "rev-vdW-DF2": -1.02, "vdW-DF2": -0.93, "RPBE": -0.42}, "agreement": "The 4 functionals agree on the sign. They span 0.70 eV, or 63% of r²SCAN+rVV10's value.", "log10_of_the_desorption_rate_per_s": {"about": "Only an estimate, which takes the binding energy for the barrier. Its prefactor of 1e15 per second is assumed, and could be off by two or three powers of ten. Each 0.1 eV of error in the energy is about another, and r²SCAN+rVV10 mostly binds too strongly, so the true rate is probably higher, and may lie outside the range. A reaction may come first.", "150 °C": {"r²SCAN+rVV10": 2, "range_over_the_functionals": [2, 10]}, "300 °C": {"r²SCAN+rVV10": 5, "range_over_the_functionals": [5, 11]}}, "in_r²SCAN+rVV10": {"geometry": {"about": "A bond here is a distance within 0.4 Å of the sum of two covalent radii, or 0.3 Å with H.", "binding": "Its N is bonded to 1 Ti of the surface.", "bonds_to_the_surface": {"adsorbate N (which had bonds to 1 C and 2 H) to surface Ti (which had 5 N among its neighbours)": {"ang": [2.28], "bond_index_ICOBI": [0.31]}}, "height_of_its_lowest_N_over_the_outermost_N_and_Ti_ang": 2.29, "its_most_changed_bonds_free_and_adsorbed_ang": {"C–N": [[1.462, 1.469]], "C–H": [[1.098, 1.091], [1.09, 1.094], [1.09, 1.091]], "N–H": [[1.012, 1.016], [1.012, 1.016]]}, "angles_free_and_adsorbed_deg": {"at its bonded N": [[106.2, 110.2, 110.2], [106.5, 110.8, 110.8]]}, "largest_move_in_the_slab_but_for_H_ang": {"Ti": 0.09}, "shortest_distance_to_its_periodic_images_ang": 7.84}, "parts_of_the_energy_eV": {"straining_the_slab": 0.07, "straining_the_adsorbate": 0.01, "joining_the_two_in_those_shapes": -1.2}, "rVV10's_term_within_the_whole_eV": -0.24, "bader_charges_e": {"net_on_the_adsorbate's_atoms": 0.02, "at_its_closest_bonds_before_and_after": {"adsorbate N (which had bonds to 1 C and 2 H)": [-1.03, -1.1], "surface Ti (which had 5 N among its neighbours)": [1.84, 1.9]}}, "dipole_of_the_free_adsorbate_debye": 1.31, "work_function_clean_and_covered_eV": [2.78, 2.24], "d_band_centre_of_the_clean_site_from_the_fermi_level_eV": {"Ti": 0.83}, "structure": {"about": "In Å, from the slab's nearest atom, with z along the outward normal.", "cell_ang": [[10.77, 0.0, 0.0], [0.0, 10.77, 0.0], [0.0, 0.0, 23.0]], "adsorbate": ["C -0.99 0.66 3.05", "N 0.05 -0.04 2.28", "H -0.97 1.72 2.78", "H -1.96 0.25 2.77", "H -0.85 0.57 4.13", "H 0.98 0.32 2.51", "H 0.07 -1.03 2.51"], "nearest_atoms_of_the_slab": ["Ti 0.00 0.00 0.00", "N 2.09 0.41 0.06", "N 0.42 -2.09 0.06", "N -0.41 2.08 0.06", "N -2.08 -0.42 0.06", "Ti -2.48 1.66 -0.09", "Ti -1.65 -2.50 -0.10", "Ti 1.67 2.49 -0.10", "Ti 2.50 -1.67 -0.09", "Ti -0.82 4.14 -0.09", "Ti -4.14 -0.83 -0.09", "N -4.55 1.24 0.07", "N -2.89 3.72 0.06"]}}, "as_the_other_functionals_relaxed_it": {"rev-vdW-DF2": {"lattice_longer_by_percent": 0.1, "bond_from_its_N_to_Ti_ang": 2.29}, "vdW-DF2": {"lattice_longer_by_percent": 2.5, "bond_from_its_N_to_Ti_ang": 2.35}, "RPBE": {"lattice_longer_by_percent": 1.2, "bond_from_its_N_to_Ti_ang": 2.4}}, "orbital_levels_from_the_vacuum_eV": {"about": "An empty level within 1.2 eV of the vacuum is left out.", "r²SCAN+rVV10": {"free_adsorbate": {"highest_filled": -5.67}}}, "notes_on_the_results": {"doubts": ["In r²SCAN+rVV10, the DFT code gave the warning density_in_vacuum for the slab with the adsorbate.", "In rev-vdW-DF2, the DFT code gave the warning density_in_vacuum for the slab with the adsorbate.", "In vdW-DF2, the DFT code gave the warning density_in_vacuum for the slab with the adsorbate.", "In RPBE, the DFT code gave the warning density_in_vacuum for the slab with the adsorbate."]}, "runs_below": "They are those on the slab with its adsorbate, and any that ran out of memory. The references' had like inputs, and are left out with their warnings. The first steps were stopped after six on purpose, which the DFT code can call a failure.", "run_times": ["relaxations with a learned potential, and not DFT (111 atoms): 24 s on one shared H100.", "search for poses with the learned potential PET-MAD-S 1.6.0 and D3 (111 atoms): 830 s on 16 vCPUs (AMD EPYC).", "r²SCAN+rVV10 first steps from several poses in the DFT code, 3 runs (111 atoms): 300 to 1,058 s each on 8 vCPUs (AMD EPYC).", "r²SCAN+rVV10 relaxation, 2 runs (111 atoms): 382 to 752 s each on 8 vCPUs (AMD EPYC).", "run in the DFT code that needed more memory: 611 s on 8 vCPUs (Intel Xeon).", "r²SCAN+rVV10 single point (111 atoms): 294 s on 16 vCPUs (AMD EPYC).", "rev-vdW-DF2 relaxation (111 atoms): 303 s on 8 vCPUs (AMD EPYC).", "rev-vdW-DF2 single point (111 atoms): 106 s on 8 vCPUs (AMD EPYC).", "vdW-DF2 relaxation (111 atoms): 323 s on 8 vCPUs (AMD EPYC).", "vdW-DF2 single point (111 atoms): 140 s on 8 vCPUs (AMD EPYC).", "RPBE relaxation (111 atoms): 322 s on 8 vCPUs (AMD EPYC).", "RPBE single point (111 atoms): 102 s on 8 vCPUs (AMD EPYC)."]}